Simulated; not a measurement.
{"series": "CHCHCHCHC*, on the clean faces of conductors", "what_changes": "the face", "about": "These values are gathered from the members' own records, and the series may have further members that aren't given here. A pair of members is compared in the methods that have both. The methods disagree on it if two put it in opposite orders, each by more than any stated margin, and it's otherwise too close to tell if one is within that margin. Signs are counted likewise. A percentage is null where the mean size is within the margin. Agreement between methods doesn't show that they're right.", "quantities": [{"quantity": "the energy of 5 CH4(g) → CHCHCHCHC* + 8 H2(g), in eV", "methods_and_checks": ["Plane-wave PAW DFT. rev-vdW-DF2 made the structures and vibrations, from starts that learned potentials proposed, and r²SCAN+rVV10, optB88-vdW and RPBE are single points on those structures. optB88-vdW is close kin to rev-vdW-DF2, so their agreement shows little, and RPBE has no dispersion, so it binds large fragments too weakly. A star marks what is adsorbed. Each fragment is alone in its cell on a clean face, where a film that grows is crowded and rough. Energies are electronic, with no zero-point energy unless they say so. Against 9 binding energies of H, O and small molecules on Ru, Rh and Ir, derived from measurements, the mean absolute error was 0.33 eV (29% of the mean size) in rev-vdW-DF2, 0.49 (43%) in r²SCAN+rVV10, 0.33 (29%) in optB88-vdW and 0.29 (25%) in RPBE. In rev-vdW-DF2, all of them were too strong. RPBE's error is mostly that of NH₃ and two alkanes, which it binds too weakly or not at all. In rev-vdW-DF2, 7 differences between them of over 0.2 eV (0.61 on average) were 25% off, and 100% had the right sign. So rev-vdW-DF2 missed our pass mark (0.2 eV and 25%, with differences under 50% off and 85% right in sign). Trends between faces are barely tested. No measured case had a halogen, a precursor or a large ligand, or was on Mo or a compound."], "members": [{"member": "C54-TiSi₂(111)", "note": "It moves an atom of the slab by 1.07 Å, so it doesn't simply lie on the face as that was cut.", "rev-vdW-DF2": 5.62, "r²SCAN+rVV10": 6.4, "optB88-vdW": 5.46, "RPBE": 6.88}, {"member": "C54-TiSi₂(131)", "rev-vdW-DF2": 4.67, "r²SCAN+rVV10": 5.35, "optB88-vdW": 4.65, "RPBE": 6.48}, {"member": "CsCl-type RuSi(110)", "note": "It moves an atom of the slab by 1.34 Å, so it doesn't simply lie on the face as that was cut.", "rev-vdW-DF2": 5.89, "r²SCAN+rVV10": 6.59, "optB88-vdW": 5.68, "RPBE": 7.54}, {"member": "HfSi(210)", "rev-vdW-DF2": 5.0, "r²SCAN+rVV10": 5.68, "optB88-vdW": 5.02, "RPBE": 6.82}, {"member": "Ir(111)", "rev-vdW-DF2": 4.0, "r²SCAN+rVV10": 4.36, "optB88-vdW": 4.21, "RPBE": 5.92}, {"member": "Ir(211)", "rev-vdW-DF2": 3.78, "r²SCAN+rVV10": 4.17, "optB88-vdW": 3.96, "RPBE": 5.62}, {"member": "IrAl(110)", "rev-vdW-DF2": 5.96, "r²SCAN+rVV10": 6.53, "optB88-vdW": 6.06, "RPBE": 7.67}, {"member": "Mo(321)", "rev-vdW-DF2": 3.08, "r²SCAN+rVV10": 3.52, "optB88-vdW": 3.31, "RPBE": 5.14}, {"member": "Mo₅Si₃(110)", "rev-vdW-DF2": 5.42, "r²SCAN+rVV10": 6.12, "optB88-vdW": 5.41, "RPBE": 6.99}, {"member": "Ni(111)", "rev-vdW-DF2": 5.12, "r²SCAN+rVV10": 5.7, "optB88-vdW": 5.23, "RPBE": 7.05}, {"member": "NiAl(110)", "rev-vdW-DF2": 6.27, "r²SCAN+rVV10": 6.78, "optB88-vdW": 6.28, "RPBE": 7.81}, {"member": "NiSi(010)", "note": "It moves an atom of the slab by 1.04 Å, so it doesn't simply lie on the face as that was cut.", "rev-vdW-DF2": 4.61, "r²SCAN+rVV10": 5.09, "optB88-vdW": 4.57, "RPBE": 6.3}, {"member": "Pt(111)", "rev-vdW-DF2": 4.64, "r²SCAN+rVV10": 4.87, "optB88-vdW": 4.85, "RPBE": 6.66}, {"member": "PtSi(011)", "note": "It moves an atom of the slab by 1.25 Å, so it doesn't simply lie on the face as that was cut.", "rev-vdW-DF2": 6.03, "r²SCAN+rVV10": 6.47, "optB88-vdW": 5.88, "RPBE": 7.06}, {"member": "Rh(111)", "rev-vdW-DF2": 4.23, "r²SCAN+rVV10": 4.64, "optB88-vdW": 4.39, "RPBE": 6.16}, {"member": "RhAl(110)", "rev-vdW-DF2": 6.36, "r²SCAN+rVV10": 7.03, "optB88-vdW": 6.42, "RPBE": 7.93}, {"member": "Ru(0001)", "rev-vdW-DF2": 3.59, "r²SCAN+rVV10": 3.99, "optB88-vdW": 3.8, "RPBE": 5.55}, {"member": "Ru(10-11)", "rev-vdW-DF2": 3.19, "r²SCAN+rVV10": 3.56, "optB88-vdW": 3.45, "RPBE": 5.18}, {"member": "Ru(10-15)", "rev-vdW-DF2": 3.48, "r²SCAN+rVV10": 3.9, "optB88-vdW": 3.77, "RPBE": 5.6}, {"member": "RuAl(110)", "rev-vdW-DF2": 4.59, "r²SCAN+rVV10": 5.13, "optB88-vdW": 4.67, "RPBE": 6.15}, {"member": "TiN(100)", "rev-vdW-DF2": 7.67, "r²SCAN+rVV10": 8.28, "optB88-vdW": 7.51, "RPBE": 9.15}, {"member": "TiSi(210)", "rev-vdW-DF2": 5.13, "r²SCAN+rVV10": 5.89, "optB88-vdW": 5.16, "RPBE": 6.99}, {"member": "W(110)", "rev-vdW-DF2": 2.93, "r²SCAN+rVV10": 3.24, "optB88-vdW": 3.09, "RPBE": 4.67}, {"member": "ZrSi₂(021)", "rev-vdW-DF2": 5.39, "r²SCAN+rVV10": 6.04, "optB88-vdW": 5.32, "RPBE": 6.86}, {"member": "hexagonal MoSi₂(10-11)", "rev-vdW-DF2": 4.98, "r²SCAN+rVV10": 5.59, "optB88-vdW": 4.93, "RPBE": 6.52}, {"member": "tetragonal MoSi₂(112)", "note": "It moves an atom of the slab by 1.31 Å, so it doesn't simply lie on the face as that was cut.", "rev-vdW-DF2": 5.08, "r²SCAN+rVV10": 5.67, "optB88-vdW": 5.04, "RPBE": 6.78}, {"member": "γ-TiAl(110)", "rev-vdW-DF2": 4.76, "r²SCAN+rVV10": 5.46, "optB88-vdW": 4.73, "RPBE": 6.5}, {"member": "η₂-CuAl(001)", "rev-vdW-DF2": 6.17, "r²SCAN+rVV10": 6.95, "optB88-vdW": 5.93, "RPBE": 7.37}, {"member": "θ-CuAl₂(001)", "rev-vdW-DF2": 5.71, "r²SCAN+rVV10": 6.42, "optB88-vdW": 5.5, "RPBE": 7.09}, {"member": "θ-CuAl₂(101)", "rev-vdW-DF2": 6.37, "r²SCAN+rVV10": 7.06, "optB88-vdW": 6.23, "RPBE": 8.01}], "agreement": {"margin": 0.05, "all methods but RPBE": {"on_each_member's_sign": {"agree": 30, "disagree": 0}, "on_each_pair's_order": {"agree": 409, "disagree": 10, "too_close_to_tell": 16}}, "all methods": {"on_each_member's_sign": {"agree": 30, "disagree": 0}, "on_each_pair's_order": {"agree": 392, "disagree": 20, "too_close_to_tell": 23}}, "r²SCAN+rVV10 against rev-vdW-DF2": {"on_each_member's_sign": {"agree": 30, "disagree": 0}, "on_each_pair's_order": {"agree": 416, "disagree": 4, "too_close_to_tell": 15}, "mean_difference": 0.559, "mean_absolute_difference_as_percent_of_the_mean_size": 11.2, "mean_absolute_difference_in_changes_between_members_as_percent_of_their_mean_size": 13.6}, "optB88-vdW against rev-vdW-DF2": {"on_each_member's_sign": {"agree": 30, "disagree": 0}, "on_each_pair's_order": {"agree": 415, "disagree": 3, "too_close_to_tell": 17}, "mean_difference": 0.0263, "mean_absolute_difference_as_percent_of_the_mean_size": 2.6, "mean_absolute_difference_in_changes_between_members_as_percent_of_their_mean_size": 13.8}, "RPBE against rev-vdW-DF2": {"on_each_member's_sign": {"agree": 30, "disagree": 0}, "on_each_pair's_order": {"agree": 399, "disagree": 12, "too_close_to_tell": 24}, "mean_difference": 1.69, "mean_absolute_difference_as_percent_of_the_mean_size": 33.9, "mean_absolute_difference_in_changes_between_members_as_percent_of_their_mean_size": 23.0}}}]}